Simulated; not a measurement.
{"material": "amorphous Si₈₂Y₁₈ oxynitride with 39% N", "nominal_atomic_percent": {"N": 23.99, "O": 37.52, "Si": 31.56, "Y": 6.93}, "how_its_cells_were_made": "The learned potential PET-MAD-S 1.6 cooled 6 melts of about 101 atoms (starting temperature 3600 to 4300 K) at 79 to 95 K/ps, with its pressure corrected to DFT's, to 45% of their starting temperature, and then to 300 K in a few ps. VASP, in r²SCAN+rVV10 without spin, then relaxed each glass's atoms and volume at 0 K. Springs kept the hot anions from pairing. So fast a quench leaves more disorder than a real glass has, and the composition may really crystallise or unmix.", "cell": "Number 4 of 6. One cell's values scatter about the glass's.", "atoms_in_the_cell": {"N": 25, "O": 39, "Si": 33, "Y": 7}, "structure": {"method": "A learned potential's quench, last relaxed in r²SCAN+rVV10 by our DFT code.", "cubic_cell_side_angstrom": 10.916, "positions_angstrom": {"N": [[7.12, 5.56, 8.24], [1.75, 9.19, 10.24], [2.22, 8.36, 3.46], [2.85, 6.92, 5.82], [8.37, 3.6, 6.54], [5.58, 10.02, 5.18], [10.84, 5.29, 2.04], [7.12, 1.06, 5.53], [5.92, 6.91, 5.96], [0.03, 7.84, 5.58], [5.66, 4.19, 6.24], [1.35, 1.51, 6.09], [10.39, 7.3, 10.75], [4.17, 6.42, 1.82], [3.38, 9.32, 1.5], [6.52, 5.86, 3.55], [1.5, 0.04, 1.86], [6.48, 2.73, 8.45], [7.71, 9.91, 3.41], [8.05, 5.74, 0.23], [5.9, 1.27, 3.06], [9.21, 1.45, 10.36], [4.33, 1.68, 5.89], [7.89, 3.04, 1.51], [2.8, 3.89, 5.75]], "O": [[5.47, 0.25, 7.74], [10.48, 3.18, 0.37], [0.33, 3.82, 6.88], [5.37, 3.76, 2.44], [0.82, 2.09, 9.23], [7.49, 10.87, 9.12], [9.95, 9.83, 9.91], [6.19, 8.23, 8.09], [4.33, 5.25, 4.27], [1.87, 7.03, 1.01], [0.44, 3.58, 4.32], [0.2, 10.85, 4.14], [3.21, 9.83, 8.1], [7.67, 8.29, 10.16], [8.0, 10.43, 0.73], [3.29, 7.26, 8.96], [1.89, 9.27, 6.02], [4.76, 9.14, 10.05], [8.34, 7.91, 1.72], [2.15, 3.41, 2.42], [0.3, 8.37, 8.22], [9.63, 3.8, 8.86], [9.65, 1.68, 5.28], [3.93, 3.05, 8.16], [5.71, 6.74, 10.2], [10.53, 10.45, 6.69], [7.69, 3.2, 4.0], [9.98, 1.38, 2.18], [9.82, 5.82, 7.07], [5.75, 4.35, 10.29], [1.82, 5.63, 3.84], [10.11, 9.68, 2.05], [5.31, 1.44, 10.09], [1.38, 5.0, 10.63], [8.96, 6.38, 4.47], [3.64, 3.44, 10.52], [3.21, 0.07, 3.92], [2.73, 0.69, 10.51], [8.31, 7.72, 6.56]], "Si": [[5.11, 5.4, 2.71], [0.55, 6.07, 0.65], [10.29, 2.6, 9.72], [6.61, 0.07, 4.08], [9.22, 2.23, 1.0], [2.59, 9.97, 2.91], [4.24, 3.21, 6.53], [6.94, 3.98, 7.42], [6.34, 1.07, 8.86], [2.86, 5.46, 5.07], [2.99, 7.68, 2.01], [5.8, 5.48, 5.1], [1.02, 4.44, 3.04], [10.9, 0.69, 5.56], [5.59, 0.56, 6.14], [0.41, 9.03, 6.76], [0.16, 8.65, 9.83], [3.22, 8.81, 9.36], [1.21, 3.13, 5.73], [8.68, 10.79, 10.22], [6.07, 8.25, 9.73], [6.73, 2.67, 2.66], [5.0, 3.01, 9.61], [8.18, 2.36, 5.35], [8.49, 9.56, 2.0], [2.34, 10.31, 0.48], [1.7, 7.9, 5.03], [6.97, 7.01, 7.29], [6.84, 5.51, 10.0], [8.66, 7.29, 0.18], [9.61, 6.85, 5.86], [10.88, 0.08, 2.55], [9.77, 4.23, 7.31]], "Y": [[8.59, 5.11, 2.5], [3.52, 5.71, 10.55], [2.56, 1.05, 8.1], [3.79, 2.03, 3.68], [7.25, 7.95, 4.36], [4.26, 8.6, 6.49], [1.85, 2.66, 0.35]]}}, "density": {"method": "The volume that VASP's r²SCAN+rVV10 gave after the learned potential's quench.", "known_error": "It was 4% from the measured density (root mean square) in 45 oxide glasses and dense films.", "g_per_cm3": 3.22}, "thermal_conductivity": {"method": "Calculated by the harmonic theory of Allen and Feldman, in r²SCAN+rVV10 without spin, by our plane-wave PAW DFT code. That relaxed the cell's atoms again at its volume, to 0.003 eV/Å, and found its force constants by perturbation theory, at 500 eV and Γ. They were interpolated to 4×4×4 wavevectors, with the long-ranged forces of the Born charges. A mode's diffusivity sums its couplings to the others by the heat flux, and we gave that sum's delta function a Gaussian's standard deviation of 1.5 meV, which is four spacings of the lower half of the modes. The modes have Bose–Einstein statistics, and the structure is frozen at every temperature. Anharmonicity, the long free paths of sound waves, any electrons' heat and a film's interfaces are left out.", "known_error": "It usually reads low, and it failed its check on films. For about 55 bulk oxide glasses at room temperature, it gave a median 0.8 of the measured value, and 0.65 to 1.1 for eight in ten. About a quarter of those were measured as diffusivities, which we multiplied by our own heat capacities. For 19 oxide and nitride films the median was 0.8 too, but that range was 0.5 to 1.6, and it predicted the changes between one laboratory's films no better than assuming none. In–Zn and In–Ga–Zn oxides read 0.45 to 0.75, and no oxide of Hf or Zr could be checked. Other temperatures are nearly unchecked, and the cold values can be much lower still, as Si₃N₄'s was at 100 K.", "at_300_k_w_per_m_k": 0.898, "along_x_y_and_z_at_300_k_w_per_m_k": [0.872, 0.911, 0.91], "by_temperature_w_per_m_k": {"100 K": 0.397, "150 K": 0.582, "200 K": 0.718, "250 K": 0.82, "300 K": 0.898, "400 K": 1.01, "500 K": 1.07, "600 K": 1.12}}, "dielectric_response": {"method": "Perturbation theory in r²SCAN+rVV10 by our DFT code, on a shifted 2×2×2 mesh, with the ions' part from the harmonic modes at Γ. One soft mode can dominate that part in a cell.", "known_error": "These weren't themselves checked against measurements. In 356 oxide cells both constants were a median 2% above those of a method in VASP, whose static constant erred by about 25% against measured oxides. That one was 1.6 to 1.8 times too high for five of nine films with much La or Zr, and only 0.4 to 0.6 of the four highest measured constants, those of Nb₂O₅, SrTa₂O₆, LaLuO₃ and a bismuth borate.", "electronic_dielectric_constant": 3.25, "static_dielectric_constant": 7.96, "mean_born_charges_e": {"N": -2.26, "O": -1.92, "Si": 3.21, "Y": 3.63}}, "run_times": ["r²SCAN+rVV10 relaxation, perturbation theory with a field and Allen–Feldman sums in our DFT code (104 atoms): 463 s on 16 vCPUs (AMD EPYC)."]}